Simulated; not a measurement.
{"formula": "Ti4PdIn", "space_group": "P4/mmm", "property": "relaxed structure and formation energy", "method": {"name": "r²SCAN", "program": "dft", "known_error": "On alloys and other crystals with few anions or none in our tests, it missed measured formation enthalpies by 0.05 eV per atom and volumes by 1.5% on average. Its competing phases and elements may have used any of our builds. Put on one zero, their energies agreed within 0.13 meV per atom in nine of ten, but about one magnetic run in fifty ended in another state."}, "notes": ["DFT took every step of the relaxation. No distortion of lower symmetry was looked for, except any that an order of spins or orbitals brings, so the crystal may be unstable against one.", "The hull is built from a list of measured and predicted phases of these elements, in the same method. Most of those were relaxed by a learned potential and then loosely by DFT, which in a few left the potential's cell as it was.", "In our tests the cohesive energies of 22 transition metals missed by 0.4 eV per atom on average, and a compound carries its elements' errors in proportion.", "The states at the Fermi level are averaged over about 0.1 eV.", "A label such as Ti1 counts that element's sites, in the structure's order.", "The formation energy is relative to ω-Ti (lower in r²SCAN than its usual form), fcc Pd (ferromagnetic in r²SCAN, unlike the real metal; the moments lower that metal by about 10 meV per Pd atom) and tetragonal In.", "Our list of phases has no other structure of this formula, so none was compared."], "caution": "Some of these results are doubtful; see the notes after them.", "structure": {"cell": {"a": 3.133, "c": 10.526}, "sites": [["Ti", "2g", 0, 0, 0.3154], ["Ti", "2h", 0.5, 0.5, 0.1534], ["Pd", "1a", 0, 0, 0], ["In", "1d", 0.5, 0.5, 0.5]], "relaxed_in": "r²SCAN", "before_relaxation": {"source": "a calculated one from the Alexandria database", "space_group": "P4/mmm", "cell": {"a": 3.124, "c": 10.711}, "sites": [["Ti", "2g", 0, 0, 0.3143], ["Ti", "2h", 0.5, 0.5, 0.1536], ["Pd", "1a", 0, 0, 0], ["In", "1d", 0.5, 0.5, 0.5]]}}, "values": {"formation_energy_eV_per_atom": -0.318, "energy_above_hull_meV_per_atom": 22, "cohesive_energy_eV_per_atom": 4.52, "band_gap_eV": 0.0, "states_at_fermi_level_per_eV_per_atom": 0.61, "unenhanced_sommerfeld_coefficient_mJ_per_K2_per_mol_of_atoms": 1.44, "density_g_per_cm3": 6.63, "volume_Å3_per_atom": 17.22, "magnetic_order": "none", "list_of_orders": [{"order": "spins opposed in all of the Ti1–Ti1 pairs at 3.13 Å, none at 3.89 Å and all at 6.64 Å (0.3 μB on Ti)", "energy_meV_per_magnetic_atom": -0.6}, {"order": "no moments", "energy_meV_per_magnetic_atom": 0}], "dimensions_of_bonding": 3, "is_polar": false, "nearest_neighbours_Å": {"Ti–Pd": 2.74, "Ti–Ti": 2.8, "Ti–In": 2.95}, "neighbours": {"Ti1": "8 Ti (4 at 2.80 and 4 at 3.13 Å) and 4 In at 2.95 Å", "Ti2": "4 Pd at 2.74 Å and 9 Ti (4 at 2.80, 4 at 3.13 and 1 at 3.23 Å)", "Pd": "8 Ti at 2.74 Å and 4 Pd at 3.13 Å", "In": "8 Ti at 2.95 Å and 4 In at 3.13 Å [cuboctahedron]"}, "lowest_mixture_of_other_formulas": [{"formula": "Ti2In", "space_group": "I4/mmm", "share_of_atoms": 0.5, "formation_energy_eV_per_atom": -0.227, "structure_is_from": "OQMD"}, {"formula": "Ti2Pd", "space_group": "I4/mmm", "share_of_atoms": 0.5, "formation_energy_eV_per_atom": -0.453, "structure_is_from": "the Materials Project"}], "energy_above_that_mixture_meV_per_atom": 22}, "notes_on_the_results": {"notes": ["Started from a learned potential's guess instead, DFT relaxes the crystal into another form, which isn't clearly lower.", "No state is clearly lower than this one, of those found from 11 collinear starts. The list's distances and energies, per magnetic atom, are from rougher runs with fewer k-points, on the structure relaxed from parallel spins. With the two compared states relaxed and with the full k-points, the lowest of them lies 0.2 meV per magnetic atom below this state, which is too little to count. The atoms that count as magnetic here are half of the Ti."]}, "run_times": {"relaxation_and_ground_state": ["The learned potential PET-MAD, first guess at the structure, which DFT may not use (6 atoms): 13 s on 4 vCPUs (Intel Xeon).", "r²SCAN single point, 34 runs: from 5 s (6 atoms, 384 k-points, light settings) to 52 s (12 atoms, 192 k-points, spin-polarised, light settings) on 4 vCPUs (AMD EPYC), summing to 8.1 min.", "r²SCAN single point (12 atoms, 512 k-points, spin-polarised): 21 s on 16 vCPUs (AMD EPYC).", "r²SCAN relaxation, 3 runs (6 atoms, 5 steps): from 9 s (144 k-points) to 14 s (392 k-points) on 4 vCPUs (AMD EPYC), summing to 35 s.", "r²SCAN single point with band energies (6 atoms, 486 k-points, bands at 207 k-points): 13 s on 4 vCPUs (AMD EPYC).", "Together these used 42 vCPU-minutes."]}}